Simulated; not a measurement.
{"step": "Hf(NH)I3* → Hf(NH)I2* + I*", "face": "HfN(100)", "about": "Part of a network of reactions for the thermal atomic layer deposition of HfN on itself. The slab was cut from the crystal at rev-vdW-DF2's lattice (a = 4.529 Å), and is 6.9 Å thick, with its lowest 50% of atoms held and Hf and N outermost. In rev-vdW-DF2 it had the lowest surface energy of 6 endings with the film's own formula, of 6 low-index faces that aren't polar, each in its smallest cell. In rev-vdW-DF2's tests of this slab with Cl, CO and an adatom, a finer k-mesh than the energies' moved an energy of adsorption by up to 0.02 eV (1.1%), a wider cell (where the site was the same) by 0.01 eV (0.6%), and more held layers by 0.07 eV (3.0%), where the percentages are of those energies' mean size. Its low work function can bring the program's warning of density in the vacuum, but 7.5 Å more vacuum moved the energies of NH₃, NH₂ and Br by at most 0.001 eV (0.1% of their binding). Vibrations are taken on a rigid slab, so by the reduced mass the stretch of a bond to one of its N, other than H's, can be a quarter or more too low.", "method": "Plane-wave PAW DFT in our DFT code. rev-vdW-DF2 made the structures and vibrations, from starts that learned potentials proposed, and r²SCAN+rVV10, optB88-vdW and RPBE are single points on those structures. optB88-vdW is close kin to rev-vdW-DF2, so their agreement shows little, and RPBE has no dispersion, so it binds large fragments too weakly. A star marks what is adsorbed. Each fragment is alone in its cell on a clean face, where a film that grows is crowded and rough. Energies are electronic, with no zero-point energy unless they say so. The slab is Hf40N40, with its lowest 40 atoms held, in a cell of 1.03 nm² by 22.5 Å, with a dipole correction. Its k-mesh is 2×2 shifted for structures and 3×3 for energies, which are extrapolated from a Gaussian smearing of 0.2 eV. Each energy had a search for lower electronic states. rev-vdW-DF2's also tested for a magnet, and the other methods have spin only where it found one. Wavenumbers are with the slab held still, so by the reduced mass the stretch of a bond to one of its atoms is too low, by up to about half where that atom is much the lighter. Reactants and products are each at their lowest found, and apart, from runs that aren't among those timed here. Atoms count as bonded within 1.22 times the sum of their covalent radii plus 0.1 Å, and hollows of different stacking aren't told apart.", "search": "The learned potential PET-MAD began 18 scans and 40 guesses with the bonds half made, and refined the lowest, which it also tried at 24 other places. Another learned potential climbed from 32 copies of the lowest tops. DFT tried 1 of the lowest paths, and a lower one may exist. Moves between sites and conformers are taken to be faster than the step. One calculator jumped between all these structures, which is the likely cause of any warning on its trajectory's energy.", "known_errors": ["Against 15 barriers of small molecules on Ru, Rh, Ir and NiAl, derived from measurements (three are those of functionals that match molecular beams, one of them RPBE), the mean absolute error was 0.41 eV (46% of the mean size) in rev-vdW-DF2, 0.50 (55%) in r²SCAN+rVV10, 0.35 (39%) in optB88-vdW and 0.16 (18%) in RPBE. On average rev-vdW-DF2 put the 7 from the gas 0.56 eV (77%) too low, the 5 splittings on the surface 0.29 eV (31%) too low and the 3 recombinations 0.28 eV (22%) too high. In rev-vdW-DF2, 29 differences between them of over 0.2 eV (0.87 on average) were 58% off, and 86% had the right sign. So rev-vdW-DF2 missed our pass mark (0.2 eV and 25%, with differences under 50% off and 85% right in sign). RPBE met it. Trends between faces are barely tested. No measured case had a halogen, a precursor or a large ligand, or was on Mo or a silicide.", "In all 26 whole reactions that were checked against tabulated enthalpies (of metal halides, carbonyls and RuO₄), all four methods put the way from the gaseous precursor to the film too far uphill, by a mean 1.6 to 1.9 eV a molecule (47% to 57% of the mean size). Their spread doesn't show this error, and how it's shared among the steps is unknown.", "A random 162 steps were searched again on PET-MAD alone, about three times as hard and from another seed. In rev-vdW-DF2 its top was over 0.1 eV lower (about 14% of a typical barrier) in 24, and that much higher in 11. Only 10 of the lower ones were converged saddles that lead to the products, and those were at most 0.5 eV lower.", "As a test of the program alone, VASP made r²SCAN+rVV10 single points on the same structures for 1099 steps of smaller fragments without spin. Its barriers differed from our DFT code's by a mean 0.004 eV (0.6% of their mean size), and by at most 0.03."], "outcome": "The top is a saddle that was converged on DFT's forces, with a negative curvature along its mode. DFT relaxations from its two sides gave the structures before and after it. Those could stop at 0.05 eV/Å, so either may be a shelf and no true minimum.", "top_above_the_reactants_eV": {"rev-vdW-DF2": 0.63, "r²SCAN+rVV10": 0.66, "optB88-vdW": 0.6, "RPBE": 0.57, "range": "0.09 eV, 15% of their mean size (0.06 eV without RPBE)"}, "reaction_energy_eV": {"rev-vdW-DF2": 0.54, "r²SCAN+rVV10": 0.36, "optB88-vdW": 0.49, "RPBE": 0.24, "range": "0.30 eV, 74% of their mean size (0.18 eV without RPBE)", "signs": "agree"}, "rates": {"about": "By transition-state theory, at kT/h over the highest in free energy of the top and the two sides, with no tunnelling, diffusion or count of equivalent paths. Where two fragments meet, a constant is per site, and is to be multiplied by both coverages. The adsorbate's atoms vibrate harmonically on a rigid slab, with imaginary modes and those under 50 cm⁻¹ raised to that, which understates the entropy of what is loosely bound.", "°C": [200, 300, 400], "forward": {"rev-vdW-DF2_zero_point_change_to_the_top_eV": -0.01, "rev-vdW-DF2_prefactor_over_the_top_at_300_°C_per_s": "4.0e+12", "log10_rate_constant_per_s": {"rev-vdW-DF2": [5.9, 7.1, 7.9], "r²SCAN+rVV10": [5.7, 6.9, 7.8], "optB88-vdW": [6.3, 7.4, 8.2], "RPBE": [6.7, 7.7, 8.5], "range": [1.0, 0.8, 0.7], "range_without_RPBE": [0.6, 0.5, 0.4]}}, "backward": {"rev-vdW-DF2_zero_point_change_to_the_top_eV": 0.0, "rev-vdW-DF2_prefactor_over_the_top_at_300_°C_per_s": "1.3e+12", "log10_rate_constant_per_s": {"rev-vdW-DF2": [11.2, 11.3, 11.4], "r²SCAN+rVV10": [8.9, 9.5, 9.9], "optB88-vdW": [11.0, 11.2, 11.3], "RPBE": [8.7, 9.3, 9.7], "range": [2.5, 2.0, 1.7], "range_without_RPBE": [2.3, 1.8, 1.5]}}}, "in_rev-vdW-DF2": {"apart": {"Hf(NH)I3*": "Hf to 4 Hf and 1 N; I to 1 Hf (×3); N to 1 Hf", "Hf(NH)I2*": "Hf to 4 Hf and 1 N; I to 1 Hf (×2); N to 1 Hf", "I*": "I to 1 Hf"}, "along_the_path": {"before": {"eV_against_the_top_on_the_structures_mesh": -0.66, "parting_Hf1–I2_Å": 3.0, "bonded": "Hf to 4 Hf and 1 N; I to 1 Hf (×3); N to 1 Hf"}, "top": {"eV_against_the_top_on_the_structures_mesh": 0.0, "parting_Hf1–I2_Å": 5.18, "bonded": "Hf to 4 Hf and 1 N; I to 1 Hf (×3); N to 1 Hf"}, "after": {"eV_against_the_top_on_the_structures_mesh": -0.11, "parting_Hf1–I2_Å": 5.87, "bonded": "Hf to 4 Hf and 1 N; I to 2 Hf; I to 1 Hf (×2); N to 1 Hf"}}, "at_the_top": {"bonds_to_the_slab_Å": {"Hf1–N(s)": [2.14], "Hf1–Hf(s)": [3.08, 3.23, 3.26, 3.32], "I2–Hf(s)": [2.95], "I3–Hf(s)": [3.15], "I4–Hf(s)": [3.08], "N5–Hf(s)": [2.1]}, "own_bonds_Å": {"Hf1–I3": 2.79, "Hf1–I4": 2.82, "Hf1–N5": 1.97, "N5–H6": 1.02}, "bader_charge_e": -1.15, "bader_charges_e": {"Hf1": 1.73, "I2": -0.65, "I3": -0.58, "I4": -0.6, "N5": -1.42, "H6": 0.37}, "work_function_eV": {"clean": 2.87, "with_it": 3.83}, "d_band_centre_of_the_bonded_atoms_when_clean_eV": 1.44, "largest_move_of_a_slab_atom_Å": 0.22, "wavenumbers_cm-1": "13i 32 35 44 52 65 70 82 106 120 170 174 199 361 477 610 639 3414", "structure_Å": "Hf1 0.00 0.00 2.20; I2 -2.32 4.59 2.78; I3 -2.62 0.45 3.02; I4 2.19 -1.59 2.99; N5 0.81 1.79 2.16; H6 0.86 2.45 2.94; Hf(s) 0.98 2.00 0.08; Hf(s) 2.03 -1.14 -0.05; Hf(s) -2.16 0.95 -0.05; Hf(s) -1.08 -2.13 -0.11; N(s) -0.04 -0.05 0.06; Hf(s) -3.08 4.01 -0.01"}}, "run_times": ["a search for a fragment's poses with the learned potential PET-MAD (86 atoms): 517 s on 16 vCPUs (AMD EPYC).", "a search for a step's saddles with the learned potential PET-MAD (86 atoms): 861 s on 16 vCPUs (Intel Xeon).", "rev-vdW-DF2 search for a saddle and its ends in our DFT code, with the learned potential PET-MAD choosing the steps (86 atoms): 1,473 s on 16 vCPUs (Intel Xeon).", "rev-vdW-DF2 relaxation of a slab in our DFT code (80 atoms): 41 s on 16 vCPUs (AMD EPYC).", "rev-vdW-DF2 single point on a slab in our DFT code, with a search for lower electronic states, 3 runs (80 to 86 atoms): 29 to 640 s each on 16 vCPUs (AMD EPYC, Intel Xeon).", "r²SCAN+rVV10 single point on a slab in our DFT code, with a search for lower electronic states, 2 runs (80 to 86 atoms): 299 to 399 s each on 16 vCPUs (AMD EPYC, Intel Xeon).", "optB88-vdW single point on a slab in our DFT code, with a search for lower electronic states, 2 runs (80 to 86 atoms): 164 to 180 s each on 16 vCPUs (Intel Xeon).", "RPBE single point on a slab in our DFT code, with a search for lower electronic states, 2 runs (80 to 86 atoms): 51 to 178 s each on 16 vCPUs (AMD EPYC, Intel Xeon).", "searches for saddles and their ends with a learned potential, and not DFT (86 atoms): 16 s on one shared H100.", "rev-vdW-DF2 force constants of an adsorbate by finite differences in our DFT code (86 atoms): 1,194 s on 16 vCPUs (Intel Xeon)."]}